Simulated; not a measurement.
{"fragment": "Ti(CH3C(CH3)O)", "formula": "TiC3H6O", "face": "C54-TiSi₂(111)", "about": "Part of a network of reactions for the thermal atomic layer deposition of TiSi2 on itself. The slab was cut from the crystal at rev-vdW-DF2's lattice (a = 4.805, b = 8.267, c = 8.541 Å), and is 6.9 Å thick, with its lowest 42% of atoms held and Si outermost. In rev-vdW-DF2 it had the lowest surface energy of 26 endings of 9 low-index faces that aren't polar, each in its smallest cell, at chemical potentials midway between those of the film's equilibria with its two neighbouring solids. In rev-vdW-DF2's tests of this slab with Cl, CO and an adatom, a finer k-mesh than the energies' moved an energy of adsorption by up to 0.01 eV (1.1%), a wider cell (where the site was the same) by 0.006 eV (0.5%), and more held layers by 0.04 eV (3.5%), where the percentages are of those energies' mean size. The film is taken to be this form of the crystal, though it may grow in another, or be amorphous.", "method": "Plane-wave PAW DFT. rev-vdW-DF2 made the structures and vibrations, from starts that learned potentials proposed, and r²SCAN+rVV10, optB88-vdW and RPBE are single points on those structures. optB88-vdW is close kin to rev-vdW-DF2, so their agreement shows little, and RPBE has no dispersion, so it binds large fragments too weakly. A star marks what is adsorbed. Each fragment is alone in its cell on a clean face, where a film that grows is crowded and rough. Energies are electronic, with no zero-point energy unless they say so. The slab is Ti24Si48, with its lowest 30 atoms held, in a cell of 1.36 nm² by 25 Å, with a dipole correction. Its k-mesh is 2×2 shifted for structures and 3×3 for energies, which are extrapolated from a Gaussian smearing of 0.2 eV. Each energy had a search for lower electronic states. rev-vdW-DF2's also tested for a magnet, and the other methods have spin only where it found one. Free molecules and solids were relaxed in rev-vdW-DF2 too, in cells and meshes of their own, and each method has one cutoff for them and the slab. Atoms count as bonded within 1.22 times the sum of their covalent radii plus 0.1 Å, and hollows of different stacking aren't told apart. Wavenumbers are with the slab held still, so by the reduced mass the stretch of a bond to one of its atoms is too low, by up to about half where that atom is much the lighter.", "search": "The learned potential PET-MAD relaxed 112 starts, which were made by docking it at random sites. It then tried 96 changes to the lowest. Another learned potential relaxed 144 more starts. DFT relaxed 4 of the proposed structures.", "known_errors": ["Against 9 binding energies of H, O and small molecules on Ru, Rh and Ir, derived from measurements, the mean absolute error was 0.33 eV (29% of the mean size) in rev-vdW-DF2, 0.49 (43%) in r²SCAN+rVV10, 0.33 (29%) in optB88-vdW and 0.29 (25%) in RPBE. In rev-vdW-DF2, all of them were too strong. RPBE's error is mostly that of NH₃ and two alkanes, which it binds too weakly or not at all. In rev-vdW-DF2, 7 differences between them of over 0.2 eV (0.61 on average) were 25% off, and 100% had the right sign. So rev-vdW-DF2 missed our pass mark (0.2 eV and 25%, with differences under 50% off and 85% right in sign). Trends between faces are barely tested. No measured case had a halogen, a precursor or a large ligand, or was on Mo or a compound.", "In all 26 whole reactions that were checked against tabulated enthalpies (of metal halides, carbonyls and RuO₄), all four methods put the way from the gaseous precursor to the film too far uphill, by a mean 1.6 to 1.9 eV a molecule (47% to 57% of the mean size). Their spread doesn't show this error, and how it's shared among the steps is unknown.", "A random 75 early fragments were searched again, about three times as hard and from another seed. In rev-vdW-DF2 that found a state over 0.1 eV lower (3% of a mean formation energy) in 6 of them, by at most 0.8 eV. The larger ones among them had had about 50 to 65 starts on PET-MAD, where later ones have 112."], "formation_energy_eV": {"reaction": "Ti(solid) + 3 CH4(g) + H2O(g) → Ti(CH3C(CH3)O)* + 4 H2(g)", "rev-vdW-DF2": 0.64, "r²SCAN+rVV10": 0.83, "optB88-vdW": 0.55, "RPBE": 1.69, "range": "1.14 eV, 123% of their mean size (0.28 eV without RPBE)", "signs": "agree"}, "in_rev-vdW-DF2": {"bonded": "Ti to 4 Si and 2 Ti; C to 1 Si", "bonds_to_the_slab_Å": {"Ti1–Si(s)": [2.48, 2.62, 2.71, 2.76], "Ti1–Ti(s)": [2.7, 3.35], "C6–Si(s)": [2.37]}, "own_bonds_Å": {"Ti1–C6": 2.35, "C2–C6": 1.52, "C6–C7": 1.52, "Ti1–O11": 1.84, "C6–O11": 1.38}, "bader_charge_e": 0.67, "bader_charges_e": {"Ti1": 1.32, "C2": 0.02, "C6": 0.29, "C7": 0.02, "O11": -1.04}, "work_function_eV": {"clean": 4.68, "with_it": 4.46}, "d_band_centre_of_the_bonded_atoms_when_clean_eV": 1.08, "largest_move_of_a_slab_atom_Å": 0.17, "wavenumbers_cm-1": "54 75 79 141 174 211 221 235 245 282 360 405 451 678 774 909 962 967 1053 1173 1191 1344 1357 1412 1418 1431 1434 2914 2918 2986 2990 3022 3024", "poses_and_their_eV_above_it_on_the_structures_mesh": [["Ti to 4 Si and 2 Ti; C to 1 Si", 0.0], ["Ti to 4 Si and 2 Ti; C to 1 Si", 0.07], ["Ti to 4 Si and 1 Ti", 0.1]], "structure_Å": "Ti1 0.00 0.00 0.76; C2 -2.65 0.23 2.87; H3 -3.56 0.78 2.59; H4 -2.71 -0.78 2.45; H5 -2.63 0.15 3.97; C6 -1.40 0.94 2.41; C7 -1.25 2.36 2.94; H8 -2.11 2.99 2.66; H9 -0.33 2.83 2.56; H10 -1.19 2.32 4.04; O11 -0.25 0.19 2.58; Ti(s) -0.19 0.11 -1.93; Ti(s) 2.78 -0.61 -1.01; Si(s) -1.15 -2.13 -0.56; Si(s) 1.62 1.65 -0.48; Si(s) 1.19 -2.33 0.05; Si(s) -1.90 1.47 0.15"}, "run_times": ["a search for a fragment's poses with the learned potential PET-MAD (83 atoms): 526 s on 16 vCPUs (AMD EPYC).", "relaxations with a learned potential, and not DFT (83 atoms): 28 s on one shared H100.", "rev-vdW-DF2 relaxation of a slab, 5 runs (72 to 83 atoms): 25 to 936 s each on 16 vCPUs (AMD EPYC, Intel Xeon).", "rev-vdW-DF2 single point on a slab, with a search for lower electronic states, 3 runs (72 to 83 atoms): 14 to 272 s each on 16 vCPUs (AMD EPYC).", "r²SCAN+rVV10 single point on a slab, with a search for lower electronic states, 2 runs (72 to 83 atoms): 85 to 189 s each on 16 vCPUs (AMD EPYC, Intel Xeon).", "optB88-vdW single point on a slab, with a search for lower electronic states, 2 runs (72 to 83 atoms): 27 to 46 s each on 16 vCPUs (AMD EPYC).", "RPBE single point on a slab, with a search for lower electronic states, 2 runs (72 to 83 atoms): 19 to 106 s each on 16 vCPUs (AMD EPYC, Intel Xeon).", "rev-vdW-DF2 force constants of an adsorbate by finite differences in the DFT code, 2 runs (83 atoms): 405 to 703 s each on 16 vCPUs (AMD EPYC, Intel Xeon)."]}